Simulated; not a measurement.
{"formula": "HfZr3O8", "space_group": "I-42m", "property": "point defect", "of": {"defect": "Hf vacancy"}, "method": {"name": "r²SCAN supercell at one k-point, searched from several starting structures in PBEsol, relaxed in VASP, given its energies by single points in our DFT code, corrected for its size, and set against HSE06's band edges, with VASP's changes of energy in a larger supercell of 144 atoms", "program": "VASP 6.6.1 for the supercells' structures, with our DFT code for their energies, our DFT code for the band edges and the permittivity, and pydefect 0.10.1 for the correction", "known_error": "This sort of defect wasn't checked systematically, but donors' levels deeper than 0.1 eV were 0.4 eV from measured ones on average, and anion vacancies' 0.6 eV; formation energies were 0.5 eV off for Schottky and Frenkel pairs, nearly all in halides, and a like calculation of neutral oxygen vacancies was 0.8 eV off; those tests had no larger supercell. All those tests but the oxygen vacancies' had VASP's energies for the supercells, and not our DFT code's. The cells weren't relaxed again in our DFT code, which would usually change the energies only slightly."}, "notes": ["Charges from +4 to −4 were calculated, in a supercell of 60 atoms whose images lie 9.6 Å apart. There, at one mean-value k-point, away from Γ, VASP relaxed 66 defect structures with PBEsol, and then, with r²SCAN, the best at each charge that the defect held. A relaxation stops, often at its first step in the second functional, once it is predicted to gain under 4 meV more in the first or 8 meV in the second, and that gain is counted. One that runs out of steps may have up to 50 meV left. The size correction (after Kumagai and Oba) uses a static permittivity of 18 to 86 by axis.", "The remaining notes are on the crystal's structure and ground state.", "The gap in r²SCAN is typically 20 to 30% too narrow, by our tests."], "caution": "Some of these results are doubtful; see the notes after them.", "values": {"host_band_gap_eV": 5.83, "stable_charges": null, "transition_levels": [{"charges": "+4/+2", "above_valence_band_eV": null, "below_conduction_band_eV": null}, {"charges": "+2/+1", "above_valence_band_eV": null, "below_conduction_band_eV": null}, {"charges": "+1/0", "above_valence_band_eV": null, "below_conduction_band_eV": null}, {"charges": "0/-1", "above_valence_band_eV": null, "below_conduction_band_eV": null}, {"charges": "-1/-2", "above_valence_band_eV": null, "below_conduction_band_eV": null}, {"charges": "-2/-4", "above_valence_band_eV": null, "below_conduction_band_eV": null}], "formation_energy_with_fermi_level_at_valence_band_top_eV": {"+4": null, "+3": null, "+2": null, "+1": 3.71, "0": null, "-1": null, "-2": null, "-4": 13.09}, "formation_energy_with_fermi_level_in_mid_gap_eV": 1.43, "growth_for_these_energies": {"favours_the_defect": "most", "chemical_potentials_from_elements_at_0_K_eV": {"Hf": -9.21}, "in_equilibrium_with": ["the phases into which the crystal would decompose, in its place", "O₂ gas at 1000 K and 1 bar", "solid HfO₂ from the Materials Project"]}, "opposite_growth": {"chemical_potentials_from_elements_at_0_K_eV": {"Hf": -0.57}, "in_equilibrium_with": ["the phases into which the crystal would decompose, in its place", "solid HfO₂ from the Materials Project", "solid ZrO₂ from the Materials Project", "solid ZrO (structure by analogy)"], "adds_to_formation_energy_eV": 8.63}, "unpaired_electrons": {"+4": 0, "+2": 0, "+1": 1, "0": 0, "-1": 1, "-2": 0, "-4": 0}}, "structure": {"cell": {"a": 5.084, "c": 10.444}, "sites": [["Hf", "2a", 0, 0, 0], ["Zr", "2b", 0, 0, 0.5], ["Zr", "4d", 0, 0.5, 0.25], ["O", "8i", 0.2487, 0.2487, 0.098], ["O", "8i", 0.2501, 0.2501, 0.8487]], "relaxed_in": "r²SCAN", "starting_structure": "an ordered model of a disordered alloy, made by putting other elements into a structure from the Materials Project or the Crystallography Open Database and relaxing it with the learned potential PET-OMat"}, "ground_state": {"method": "r²SCAN", "program": "our DFT code", "energy_above_hull_meV_per_atom": 32, "magnetic_order": "none"}, "notes_on_the_results": {"notes": ["Aligned by the mean electrostatic potential, HSE06's valence-band top lies 0.71 eV below r²SCAN's, and its conduction-band bottom 0.41 eV above r²SCAN's, whose gap is 4.71 eV with the supercell's settings. These values leave out spin–orbit coupling, which hardly changes the ground state's gap. Unless it is said below, a deep level stays put while those edges move, so its depth changes by that edge's shift.", "The formation energies and levels are from single points in our DFT code with r²SCAN, at the same k-point, on the structures that VASP relaxed: the perfect cell's and the defect's at charges of +4, +3, +2, +1, 0, −1, −2, −3 and −4, and also as the trapped hole distorts it. The elements' energies are our DFT code's too, as the chemical potentials are. The structures, the spins, the orbitals that decide which states count, the changes in the larger supercell and the relaxation that follows a capture are VASP's. So are r²SCAN's own gap and band edges above.", "With r²SCAN, VASP also relaxed the states that are stable or nearly so in a larger supercell, of 144 atoms whose images lie 12.0 Å apart, and corrected them likewise. That changed their energies by +0.34 eV at +3, +0.23 eV at +2, +0.03 eV at +1 and +0.20 eV at −4. The results include those changes, while the structures, the relaxation that follows a capture and the energy of any state that wasn't run there are the first cell's. A still larger cell might move (+4/+1) and the formation energy by up to as much again, either way.", "Not every state passed its checks in the larger supercell: at a charge of +4, not every run there finished and came to rest; at a charge of 0, its atoms both began and ended in another arrangement there than the first cell's; at a charge of −1, its atoms both began and ended in another arrangement there than the first cell's; at a charge of −2, its atoms both began and ended in another arrangement there than the first cell's; at a charge of −3, the spin lay on other atoms there, or was shared otherwise among them. So that cell gives no settled energy at a charge of +4, 0, −1, −2 or −3. Any figure for those charges is only rough, and takes its change from the nearest states that passed, as +0.34 eV at +4, +0.03 eV at 0, +0.03 eV at −1, +0.20 eV at −2 and +0.20 eV at −3. That leaves the list of stable charges and the levels (+4/+1), (+1/−1) and (−1/−4) unsettled.", "The structure changes from the first supercell to the larger, by about 0.4 Å at a charge of +3, 0.3 Å at a charge of +1 and 0.3 Å at a charge of −4. So the energy at such a charge is that of the new form, while any structure that is described for it is the first cell's, which a larger crystal may not have.", "At so high a charge as +3 and −4, a cell of twice the volume isn't known to be more accurate than the first, so what rests on its change there is less sure.", "At a charge of −4, its 8 nearest O (at first 2.06 to 2.39 Å away) move about 0.2 Å outwards. At a charge of −1, with one unpaired electron and 88% of the atoms' spin on two O, one O atom nearby moves 1.0 Å, and then has 1 O at 1.33 Å, while 4 other O atoms move 0.5 to 1.0 Å. At a charge of +1, with one unpaired electron and 87% of the atoms' spin on three O, one O atom nearby moves 2.3 Å, into the empty site, and then has 2 O at 1.34 to 1.37 Å. At a charge of +4, one O atom nearby moves 2.3 Å, into the empty site, and then has 2 O at 1.34 to 1.37 Å, while one other O atom moves 1.3 Å towards the site, and 5 atoms have between them formed 3 O–O bonds of 1.34 to 1.37 Å.", "These energies put the crystal 32 meV per atom above its competing phases of other formulas, so it is taken as level with them, which narrows the chemical potentials' range or fixes them.", "The following capture's numbers are only for information, and aren't settled, since the energy of one of its two charges isn't. At a charge of −1 the defect can capture an electron from the conduction-band bottom, which frees 3.51 eV. The atoms then move, by 2.9 amu^½ Å in mass-weighted distance, and give 1.34 eV to phonons, so the emission peaks at 2.17 eV. Of that relaxation, 0.44 eV is the correction for the cell's size, mostly for the ions' polarisation beyond it. The motion and its forces are only those within the cell. By the forces that set off that motion, the phonons' mean energy is 88 meV, and so the Huang–Rhys factor is 15. That makes the band 0.81 eV wide at half its height in the cold, and 0.84 eV at 300 K. The two states' parabolas cross 0.87 eV up, which is the classical barrier to capture without light. Any error in HSE06's gap passes into these energies. This capture is at the level (−1/−2), 2.32 eV above the valence-band top and 3.51 eV below the conduction-band bottom. That isn't among the levels above, since the state at a charge of −2 seems to miss being stable by 0.42 eV (which isn't settled) where it comes nearest. In that state, one O atom nearby moves 1.0 Å, and then has 1 O at 1.46 Å, while 4 other O atoms move 0.6 to 1.0 Å.", "At a charge of −1 at least one starting structure didn't settle, or rearranged the whole cell, and is left out. At a charge of −2 or above, the vacancy's holes can bond the anions around it in many ways. So further starting structures brought those anions together, or moved one towards the empty site. The most promising new structures, if any, were also relaxed in r²SCAN, and count where it finds them clearly lower. A still lower one isn't ruled out.", "This method gives each carrier all of its band edge's move from r²SCAN to HSE06, or none of it, though a carrier may really take a part. Carriers that several atoms near the defect share, or that spread widely only in the larger supercell, are given none, which may leave the calculated state too low at a charge of +4, +3, +2 and +1. So the energy at a charge of +2 turns on that, and isn't settled. That leaves the list of stable charges and the level (+4/+1) unsettled.", "The closed shell at a charge of +2 came out unstable beside a stable open one, from whose structure it wasn't started. So a lower form or spin of it may have been missed, and its energy and levels aren't settled. The closed shell at a charge of 0 came out unstable beside a stable open one, from whose structure it wasn't started. So a lower form or spin of it may have been missed, and its energy and levels aren't settled. The closed shell at a charge of −2 came out unstable beside a stable open one, from whose structure it wasn't started. So a lower form or spin of it may have been missed, and its energy and levels aren't settled. With the Fermi level at the valence-band top, Zr on Hf's site and a distant vacancy of Zr together seem to cost less, so there this vacancy may turn into such a pair.", "These numbers aren't settled, and are only for information. The charges that came out stable are +4, +1, −1 and −4. A localised carrier's energy is from an orbital of the distorted cell without it, and moves with its band edge from r²SCAN to HSE06.", "O₂ is taken as no richer than at 1000 K and 1 bar, and all else is at 0 K. With the Fermi level less than 2.56 eV below the conduction-band bottom its energy is below zero, so it would form until it had pushed the Fermi level back.", "The size correction reaches 1.6 eV in the first supercell, so the energy at a charge of −4 is less sure. Its structure at a charge of +2 and 0 isn't described here, and may differ by bonds that are broken or made. Only the nearest neighbours are listed, so longer bonds may be left out. HSE06 often makes so wide a gap too narrow, by a few tenths of an eV or, in the widest, by over 2 eV, so levels may lie further from one edge or both than is given, and one just inside the true gap may be missed. The edges' error also passes into the formation energies of charged states, and of those with a shallow or localised carrier.", "At one or more charges, the potentials at the distant atoms, on which the correction for the supercell's size is aligned, disagree among themselves. So that correction is unusually uncertain there, and the values that it's likeliest to spoil aren't given."]}, "run_times": {"this_property": ["Our DFT code, HSE06 single point with band energies (12 atoms, 75 k-points, bands at 7 k-points): 78 s on 16 vCPUs (AMD EPYC).", "Our DFT code, r²SCAN single point with band energies, 2 runs (12 atoms, 147 k-points): 10 s (bands at 4 k-points) and 12 s (bands at 15 k-points) on 4 vCPUs.", "Our DFT code, r²SCAN DFPT Γ-point phonons, permittivity and Born charges with their ground state (12 atoms, 75 k-points, further k-points of its own for the field's response): 21 s on 16 vCPUs (AMD EPYC).", "pydefect, finite-size charge corrections, 85 runs: 1 to 4 s each on 4 vCPUs, summing to 3.7 min.", "Our DFT code, r²SCAN single point, 11 runs (1 k-point): from 18 s (60 atoms) to 88 s (59 atoms, spin-polarised, charged cell) on 4 vCPUs (Intel Xeon), summing to 10 min.", "Its runs, timed or not, include those on the perfect crystal, and any on an element, but not those behind its hull of competing phases."]}}